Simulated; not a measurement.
{"step": "CH3N* → CH3* + N*", "face": "Mo(110)", "about": "Part of a network of reactions for the thermal atomic layer deposition of Mo on itself. The slab was cut from the crystal at rev-vdW-DF2's lattice (a = 3.149 Å), and is 6.7 Å thick, with its lowest 50% of atoms held. In rev-vdW-DF2's tests of this slab with Cl, CO and an adatom, a finer k-mesh than the energies' moved an energy of adsorption by up to 0.03 eV (1.5%), a wider cell (where the site was the same) by 0.02 eV (0.8%), and more held layers by 0.02 eV (0.9%), where the percentages are of those energies' mean size. ", "method": "Plane-wave PAW DFT in our DFT code. rev-vdW-DF2 made the structures and vibrations, from starts that learned potentials proposed, and r²SCAN+rVV10, optB88-vdW and RPBE are single points on those structures. optB88-vdW is close kin to rev-vdW-DF2, so their agreement shows little, and RPBE has no dispersion, so it binds large fragments too weakly. A star marks what is adsorbed. Each fragment is alone in its cell on a clean face, where a film that grows is crowded and rough. Energies are electronic, with no zero-point energy unless they say so. The slab is Mo64, with its lowest 32 atoms held, in a cell of 1.12 nm² by 22.5 Å, with a dipole correction. Its k-mesh is 2×2 shifted for structures and 3×3 for energies, which are extrapolated from a Gaussian smearing of 0.2 eV. Each energy had a search for lower electronic states. rev-vdW-DF2's also tested for a magnet, and the other methods have spin only where it found one. Wavenumbers are with the slab held still, so by the reduced mass the stretch of a bond to one of its atoms is too low, by up to about half where that atom is much the lighter. Reactants and products are each at their lowest found, and apart, from runs that aren't among those timed here. Atoms count as bonded within 1.22 times the sum of their covalent radii plus 0.1 Å, and hollows of different stacking aren't told apart.", "search": "The learned potential PET-MAD began 18 scans and 40 guesses with the bonds half made, and refined the lowest, which it also tried at 24 other places. Another learned potential climbed from 32 copies of the lowest tops. DFT tried 4 of the lowest paths, and a lower one may exist. Moves between sites and conformers are taken to be faster than the step. One calculator jumped between all these structures, which is the likely cause of any warning on its trajectory's energy.", "known_errors": ["Against 15 barriers of small molecules on Ru, Rh, Ir and NiAl, derived from measurements (three are those of functionals that match molecular beams, one of them RPBE), the mean absolute error was 0.41 eV (46% of the mean size) in rev-vdW-DF2, 0.50 (55%) in r²SCAN+rVV10, 0.35 (39%) in optB88-vdW and 0.16 (18%) in RPBE. On average rev-vdW-DF2 put the 7 from the gas 0.56 eV (77%) too low, the 5 splittings on the surface 0.29 eV (31%) too low and the 3 recombinations 0.28 eV (22%) too high. In rev-vdW-DF2, 29 differences between them of over 0.2 eV (0.87 on average) were 58% off, and 86% had the right sign. So rev-vdW-DF2 missed our pass mark (0.2 eV and 25%, with differences under 50% off and 85% right in sign). RPBE met it. Trends between faces are barely tested. No measured case had a halogen, a precursor or a large ligand, or was on Mo or a silicide.", "A random 162 steps were searched again on PET-MAD alone, about three times as hard and from another seed. In rev-vdW-DF2 its top was over 0.1 eV lower (about 14% of a typical barrier) in 24, and that much higher in 11. Only 10 of the lower ones were converged saddles that lead to the products, and those were at most 0.5 eV lower.", "As a test of the program alone, VASP made r²SCAN+rVV10 single points on the same structures for 1099 steps of smaller fragments without spin. Its barriers differed from our DFT code's by a mean 0.004 eV (0.6% of their mean size), and by at most 0.03."], "outcome": "The top is a saddle that was converged on DFT's forces, with a negative curvature along its mode. DFT relaxations from its two sides gave the structures before and after it. Those could stop at 0.05 eV/Å, so either may be a shelf and no true minimum.", "top_above_the_reactants_eV": {"rev-vdW-DF2": 1.56, "r²SCAN+rVV10": 1.65, "optB88-vdW": 1.55, "RPBE": 1.59, "range": "0.10 eV, 6% of their mean size (0.10 eV without RPBE)"}, "reaction_energy_eV": {"rev-vdW-DF2": -0.49, "r²SCAN+rVV10": -0.64, "optB88-vdW": -0.44, "RPBE": -0.37, "range": "0.27 eV, 56% of their mean size (0.20 eV without RPBE)", "signs": "agree"}, "rates": {"about": "By transition-state theory, at kT/h over the highest in free energy of the top and the two sides, with no tunnelling, diffusion or count of equivalent paths. Where two fragments meet, a constant is per site, and is to be multiplied by both coverages. The adsorbate's atoms vibrate harmonically on a rigid slab, with imaginary modes and those under 50 cm⁻¹ raised to that, which understates the entropy of what is loosely bound.", "°C": [200, 300, 400], "forward": {"rev-vdW-DF2_zero_point_change_to_the_top_eV": -0.12, "rev-vdW-DF2_prefactor_over_the_top_at_300_°C_per_s": "8.3e+12", "log10_rate_constant_per_s": {"rev-vdW-DF2": [-2.5, 0.3, 2.2], "r²SCAN+rVV10": [-3.4, -0.5, 1.6], "optB88-vdW": [-2.4, 0.3, 2.3], "RPBE": [-2.9, 0.0, 2.0], "range": [1.0, 0.8, 0.7], "range_without_RPBE": [1.0, 0.8, 0.7]}}, "backward": {"rev-vdW-DF2_zero_point_change_to_the_top_eV": 0.01, "rev-vdW-DF2_prefactor_over_the_top_at_300_°C_per_s": "4.3e+13", "log10_rate_constant_per_s": {"rev-vdW-DF2": [-8.4, -4.5, -1.7], "r²SCAN+rVV10": [-10.9, -6.6, -3.5], "optB88-vdW": [-7.8, -4.0, -1.3], "RPBE": [-7.4, -3.7, -1.1], "range": [3.5, 2.9, 2.4], "range_without_RPBE": [3.1, 2.6, 2.2]}}}, "in_rev-vdW-DF2": {"apart": {"CH3N*": "N to 3 Mo", "CH3*": "C to 3 Mo", "N*": "N to 3 Mo"}, "along_the_path": {"before": {"eV_against_the_top_on_the_structures_mesh": -1.52, "parting_C1–N5_Å": 1.47, "bonded": "N to 3 Mo"}, "top": {"eV_against_the_top_on_the_structures_mesh": 0.0, "parting_C1–N5_Å": 2.06, "bonded": "C to 1 Mo; N to 3 Mo"}, "after": {"eV_against_the_top_on_the_structures_mesh": -1.89, "parting_C1–N5_Å": 2.92, "bonded": "C to 3 Mo; N to 3 Mo"}}, "at_the_top": {"bonds_to_the_slab_Å": {"C1–Mo(s)": [2.42], "N5–Mo(s)": [1.97, 2.02, 2.03]}, "own_bonds_Å": {"C1–H2": 1.11, "C1–H3": 1.09, "C1–H4": 1.09}, "bader_charge_e": -1.14, "bader_charges_e": {"C1": -0.15, "H2": 0.03, "H3": 0.05, "H4": 0.04, "N5": -1.1}, "work_function_eV": {"clean": 4.84, "with_it": 4.62}, "d_band_centre_of_the_bonded_atoms_when_clean_eV": -0.21, "largest_move_of_a_slab_atom_Å": 0.15, "wavenumbers_cm-1": "577i 78 132 217 273 412 453 618 712 1055 1323 1376 2834 3054 3131", "structure_Å": "C1 0.00 0.00 2.55; H2 0.86 0.69 2.44; H3 -0.80 0.45 3.13; H4 0.30 -0.99 2.89; N5 -1.40 -0.60 1.16; Mo(s) 0.08 0.33 0.15; Mo(s) -2.74 0.44 0.04; Mo(s) -1.70 -2.22 0.09"}}, "run_times": ["a search for a fragment's poses with the learned potential PET-MAD (69 atoms): 137 s on 16 vCPUs (AMD EPYC).", "a search for a step's saddles with the learned potential PET-MAD (69 atoms): 673 s on 16 vCPUs (AMD EPYC).", "rev-vdW-DF2 search for a saddle and its ends in our DFT code, with the learned potential PET-MAD choosing the steps, 2 runs (69 atoms): 539 to 668 s each on 16 vCPUs (AMD EPYC).", "rev-vdW-DF2 relaxation of a slab in our DFT code (64 atoms): 29 s on 16 vCPUs (AMD EPYC).", "rev-vdW-DF2 single point on a slab in our DFT code, with a search for lower electronic states, 3 runs (64 to 69 atoms): 19 to 242 s each on 16 vCPUs (AMD EPYC).", "r²SCAN+rVV10 single point on a slab in our DFT code, with a search for lower electronic states, 2 runs (64 to 69 atoms): 123 to 139 s each on 16 vCPUs (AMD EPYC).", "optB88-vdW single point on a slab in our DFT code, with a search for lower electronic states, 2 runs (64 to 69 atoms): 37 to 53 s each on 16 vCPUs (AMD EPYC).", "RPBE single point on a slab in our DFT code, with a search for lower electronic states, 2 runs (64 to 69 atoms): 30 to 32 s each on 16 vCPUs (AMD EPYC).", "searches for saddles and their ends with a learned potential, and not DFT (69 atoms): 22 s on one shared H100.", "rev-vdW-DF2 force constants of an adsorbate by finite differences in our DFT code (69 atoms): 380 s on 16 vCPUs (AMD EPYC)."]}